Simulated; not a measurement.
{"formula": "CaAl2SiO6", "space_group": "Cc", "property": "elastic stiffness", "method": {"name": "r²SCAN, from the stresses under strains of about 1% with the atoms relaxed, at 0 K", "program": "dft", "known_error": "In our tests of r²SCAN on semiconductors and insulators without moments, the bulk modulus was typically 6% from the measured one (167 crystals), and the shear modulus 4%, mostly too high (57)."}, "notes": ["The constants are the independent ones, in Voigt's notation, with x along a and y in the plane of a and b.", "The first three moduli are a polycrystal's, as Hill's means of Reuss's and Voigt's bounds, and they give the sound speeds and the Debye temperature. The hydrostatic bulk modulus is a single crystal's, in the limit of zero pressure. The minimum conductivity is Cahill's estimate of what vibrations alone would carry in the same solid fully disordered, at high temperature, and isn't the crystal's.", "An elastically stable crystal can still have unstable vibrations.", "The remaining notes are on the crystal's structure and ground state.", "The gap in r²SCAN is typically 20 to 30% too narrow, by our tests."], "caution": "The crystal's structure or ground state is in some doubt; see the notes after the results.", "structure": {"cell": {"a": 9.631, "b": 8.631, "c": 5.268, "beta": 105.91}, "sites": [["Ca", "4a", 0, 0.1866, 0], ["Al", "4a", 0.0081, 0.4107, 0.5208], ["Al", "4a", 0.2972, 0.402, 0.9695], ["Si", "4a", 0.2223, 0.0963, 0.5418], ["O", "4a", 0.1065, 0.4266, 0.8833], ["O", "4a", 0.1402, 0.2576, 0.4626], ["O", "4a", 0.1626, 0.0111, 0.7714], ["O", "4a", 0.3737, 0.4742, 0.7329], ["O", "4a", 0.3719, 0.2226, 0.0802], ["O", "4a", 0.3973, 0.0898, 0.634]], "relaxed_in": "r²SCAN", "starting_structure": "a calculated one from the Materials Project"}, "values": {"bulk_modulus_GPa": 146, "shear_modulus_GPa": 89.4, "young_modulus_GPa": 223, "poisson_ratio": 0.25, "elastically_stable": true, "elastic_constants_GPa": {"C11": 259, "C12": 90.9, "C13": 84.2, "C22": 260, "C23": 88.6, "C33": 283, "C44": 109, "C55": 74.4, "C66": 93.1, "C15": 24.3, "C25": 16.1, "C35": -3.5, "C46": 11.9}, "density_g_per_cm3": 3.44, "hydrostatic_bulk_modulus_GPa": 145, "bulk_modulus_bounds_GPa": [145, 148], "shear_modulus_bounds_GPa": [87.7, 91.1], "universal_anisotropy_index": 0.21, "bulk_over_shear_modulus": 1.64, "young_moduli_along_x_y_z_GPa": [211, 213, 237], "linear_compressibilities_along_x_y_z_per_TPa": [2.48, 2.36, 2.05], "longitudinal_sound_speed_km_per_s": 8.79, "transverse_sound_speed_km_per_s": 5.1, "mean_sound_speed_km_per_s": 5.66, "debye_temperature_K": 768, "minimum_lattice_thermal_conductivity_W_per_m_K": 2.2}, "measured": ["Measured on CaAl2SiO6 (alloy, C2/c): Debye temperature 820 K (calorimetric, T^3 law applied to the lowest-temperature adiabatic heat capacities).", "Measured on CaAl2SiO6 (CaTs pyroxene, monoclinic, C2/c): density 3.43 g/cm³.", "Measured on CaAl2SiO6 (diopside type, C2/c): density 3.435 g/cm³ (298 K, X-ray).", "Measured on CaAl2SiO6 (pyroxene, C2/c): density 3.36 g/cm³."], "ground_state": {"method": "r²SCAN", "program": "dft", "energy_above_hull_meV_per_atom": 56, "magnetic_order": "none"}, "notes_on_the_results": {"notes": ["The remaining notes are on the crystal's structure and ground state.", "Another structure of this formula, one from the Materials Project in space group C2, lies 36 meV per atom below the crystal."]}, "run_times": {"this_property": ["r²SCAN relaxation in a fixed cell for the elastic constants, 9 runs (20 atoms, 90 k-points): from 8 s (1 step) to 37 s (5 steps) on 16 vCPUs, summing to 3.4 min."]}}